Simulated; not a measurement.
{"material": "amorphous C₈₁H₁₉ at 2.819 g/cm³", "family": "covalent amorphous films", "design": {"base": "C", "second": "H", "second_percent": 19, "third": null, "third_percent": 0, "fourth": null, "fourth_percent": 0, "packing": 92}, "nominal_atomic_percent": {"C": 81.0, "H": 19.0}, "method": "One cell of this glass, which learned potentials quenched from the melt and DFT then relaxed. One cell's values scatter about the glass's. Springs hindered gas molecules from forming while it was hot, and where there is Si they also hinder any O from bonding to C or H. The density is an input. So fast a quench leaves far more dangling bonds than a real film has, and the composition may really crystallise or unmix. VASP then calculated the cells in r²SCAN+rVV10 at one k-point, without spin. A cell counts as relaxed if no force is over 0.15 eV/Å. A learned potential proposes how the ions follow a strain or a field, and directions in which it slides are pinned. That can leave one cell's modulus a fifth too high. The moduli are Voigt's averages, an upper bound. Neighbours are counted within 0.4 Å of the sum of their covalent radii but not across four-membered rings, and their means are over the atoms other than hydrogen. The mean bond length averages each kind of bond's median, and leaves out bonds to hydrogen. The formation energy is from the elements' crystals and molecules, whose runs had their own cutoff and k-meshes, with no correction. The electrons' responses are plain r²SCAN's. The spectrum is of independent electrons on a finer mesh, with the empty bands raised by HSE06's shift. The index is at 633 nm, from ε∞ in a finite field, with that spectrum's dispersion. A defect's absorption can pull a cell's index below √ε∞.", "check_against_measurements": {"summary": "Against measurements on deposited films, at their measured densities, this method's mean error, and its root-mean-square error in a change, were: Young's modulus 15% high and 31% (9 cases, and 4 with no value); index 31% high and 76% (10 cases, and 7 with no value); dielectric constant κ 4% low and 23% (13 cases, and 1 with no value). Over amorphous materials of all sorts, they were 1% high and 2% for 50 bond lengths, and 1% high and 13% for 53 coordination numbers. The index did no better than predicting no change. No formation energy or thermal conductivity was compared.", "properties": {"Young's modulus": {"bar": "missed, with an error in a change of 31%, against a bar of 22% and 143% for predicting no change", "least_change_taken_as_resolved": "37%"}, "dielectric constant κ": {"bar": "missed, with an error in a change of 23%, against a bar of 15% and 40% for predicting no change", "least_change_taken_as_resolved": "27%"}, "mean bond length": {"bar": "missed, with an error in a change of 2.7% among films, against a bar of 2% and 22% for predicting no change", "least_change_taken_as_resolved": "4%"}, "mean coordination number": {"bar": "missed, with an error in a change of 13% (15% among films), against a bar of 10% and 69% for predicting no change", "least_change_taken_as_resolved": "17%"}}, "failed": {"refractive index": "an error in a change of 76%, against a bar of 3.5% and 18% for predicting no change"}}, "atoms_in_the_cell": {"C": 94, "H": 22}, "density_g_per_cm3": 2.819, "youngs_modulus_gpa": 571.884, "mean_coordination": 3.723, "mean_bond_length_angstrom": 1.523, "formation_energy_ev_per_atom": 0.416, "pressure_gpa": 7.091, "bulk_modulus_gpa": 294.426, "shear_modulus_gpa": 243.092, "failures": [], "structure_from_the_learned_potential": {"cubic_cell_side_angstrom": 8.786, "positions_angstrom": {"C": [[6.846, 3.024, 4.081], [4.903, 7.373, 8.616], [7.311, 2.938, 0.763], [1.106, 0.413, 5.044], [4.93, 3.104, 0.354], [8.097, 4.753, 7.943], [1.693, 1.985, 1.595], [2.78, 5.18, 4.837], [6.353, 7.911, 0.185], [3.719, 5.129, 8.514], [2.676, 6.422, 1.842], [8.653, 1.79, 3.684], [6.666, 0.487, 8.379], [6.63, 6.813, 3.91], [1.343, 7.996, 0.277], [6.586, 1.454, 0.852], [7.268, 5.545, 4.405], [5.586, 2.326, 3.449], [7.199, 5.671, 8.49], [2.779, 4.974, 6.325], [0.391, 5.321, 7.129], [5.224, 5.231, 6.461], [8.13, 4.927, 1.982], [5.566, 6.729, 6.128], [0.081, 7.183, 0.64], [1.58, 3.311, 7.663], [1.252, 0.672, 8.707], [4.458, 5.044, 2.832], [1.797, 8.503, 2.574], [7.59, 1.751, 4.78], [6.257, 7.991, 1.702], [1.856, 4.009, 4.157], [8.372, 3.516, 1.932], [0.369, 6.722, 6.554], [2.535, 0.118, 5.36], [0.277, 2.573, 7.566], [4.565, 0.2, 6.837], [3.701, 3.687, 0.035], [6.979, 5.593, 1.726], [8.548, 7.137, 2.163], [6.538, 4.378, 4.619], [3.644, 3.824, 2.552], [0.266, 1.136, 7.882], [3.111, 0.526, 6.699], [4.751, 7.82, 2.054], [5.143, 6.762, 4.543], [6.728, 0.52, 4.705], [8.279, 0.744, 2.578], [5.841, 0.859, 3.478], [3.657, 1.236, 2.588], [0.35, 4.145, 4.336], [4.225, 7.813, 4.295], [6.104, 5.221, 0.595], [8.738, 5.56, 4.16], [2.103, 2.664, 4.734], [2.978, 7.621, 4.879], [7.911, 7.565, 7.089], [7.831, 0.412, 7.314], [1.307, 1.56, 4.038], [2.151, 4.131, 2.669], [2.16, 6.506, 4.86], [8.246, 3.173, 3.379], [3.82, 0.979, 0.977], [3.891, 5.109, 7.055], [2.641, 2.849, 8.39], [2.091, 1.174, 2.742], [0.181, 8.022, 4.46], [5.438, 1.105, 7.723], [1.782, 5.553, 2.347], [7.025, 6.92, 2.374], [6.033, 2.07, 6.731], [7.099, 1.236, 6.076], [3.887, 8.268, 0.901], [4.178, 6.236, 1.918], [0.299, 8.269, 2.922], [0.311, 5.82, 2.647], [4.319, 5.377, 4.306], [4.645, 7.521, 7.131], [2.438, 1.599, 0.398], [8.082, 3.406, 8.313], [2.399, 7.79, 1.339], [7.348, 7.921, 4.754], [5.186, 4.506, 5.148], [6.781, 0.599, 2.176], [5.056, 1.668, 0.36], [4.304, 2.591, 2.924], [4.748, 5.96, 0.486], [6.051, 3.763, 0.627], [0.675, 6.67, 4.999], [6.953, 7.236, 6.05], [4.533, 0.052, 3.233], [1.544, 4.601, 7.024], [1.13, 3.31, 1.693], [7.562, 7.084, 8.494]], "H": [[4.99, 0.335, 5.844], [1.831, 2.687, 5.776], [1.763, 7.512, 8.19], [2.954, 1.586, 6.811], [8.733, 1.088, 1.656], [1.292, 3.837, 0.771], [2.593, 0.029, 7.484], [8.756, 2.677, 6.52], [2.308, 8.023, 3.378], [0.069, 3.831, 5.331], [5.496, 4.735, 2.731], [3.118, 0.784, 4.737], [2.738, 5.557, 8.72], [5.986, 4.804, 7.088], [0.649, 0.865, 5.907], [1.277, 7.212, 6.879], [3.658, 7.11, 6.938], [3.161, 2.428, 4.712], [6.445, 2.974, 7.162], [5.283, 2.334, 6.006], [4.71, 3.548, 5.264], [0.497, 6.189, 0.463]]}}, "structure_relaxed_by_dft": {"cubic_cell_side_angstrom": 8.786, "positions_angstrom": {"C": [[6.851, 3.052, 4.064], [4.904, 7.379, 8.606], [7.335, 2.933, 0.733], [1.097, 0.415, 5.052], [4.953, 3.116, 0.389], [8.107, 4.746, 7.911], [1.662, 1.98, 1.617], [2.792, 5.159, 4.829], [6.347, 7.906, 0.18], [3.726, 5.122, 8.567], [2.666, 6.43, 1.838], [8.654, 1.798, 3.688], [6.662, 0.485, 8.374], [6.628, 6.825, 3.902], [1.334, 7.989, 0.267], [6.585, 1.455, 0.844], [7.281, 5.589, 4.474], [5.567, 2.351, 3.421], [7.203, 5.65, 8.443], [2.798, 4.952, 6.334], [0.424, 5.334, 7.148], [5.228, 5.195, 6.471], [8.104, 4.937, 1.994], [5.55, 6.707, 6.124], [0.063, 7.18, 0.639], [1.633, 3.303, 7.687], [1.262, 0.652, 8.665], [4.442, 5.054, 2.786], [1.794, 8.511, 2.574], [7.58, 1.762, 4.767], [6.254, 7.998, 1.701], [1.873, 4.009, 4.136], [8.362, 3.519, 1.923], [0.386, 6.743, 6.562], [2.533, 0.115, 5.381], [0.332, 2.559, 7.515], [4.556, 0.194, 6.83], [3.653, 3.745, 0.428], [6.962, 5.6, 1.746], [8.535, 7.147, 2.17], [6.539, 4.388, 4.623], [3.602, 3.838, 2.287], [0.277, 1.122, 7.841], [3.098, 0.511, 6.732], [4.746, 7.829, 2.053], [5.142, 6.75, 4.545], [6.725, 0.534, 4.707], [8.274, 0.754, 2.584], [5.836, 0.869, 3.479], [3.658, 1.234, 2.58], [0.356, 4.153, 4.335], [4.228, 7.821, 4.299], [6.12, 5.227, 0.593], [8.746, 5.577, 4.189], [2.121, 2.667, 4.733], [2.989, 7.62, 4.906], [7.92, 7.54, 7.074], [7.813, 0.41, 7.302], [1.309, 1.56, 4.055], [2.117, 4.136, 2.648], [2.182, 6.497, 4.907], [8.237, 3.187, 3.378], [3.803, 0.984, 0.968], [3.918, 5.03, 7.093], [2.633, 2.873, 8.503], [2.093, 1.178, 2.763], [0.184, 8.028, 4.459], [5.428, 1.103, 7.719], [1.762, 5.564, 2.337], [7.017, 6.929, 2.382], [6.009, 2.067, 6.724], [7.078, 1.233, 6.07], [3.882, 8.271, 0.892], [4.179, 6.26, 1.91], [0.294, 8.28, 2.925], [0.297, 5.836, 2.669], [4.297, 5.345, 4.278], [4.647, 7.509, 7.112], [2.411, 1.582, 0.403], [8.117, 3.378, 8.268], [2.386, 7.802, 1.335], [7.342, 7.933, 4.745], [5.182, 4.492, 5.132], [6.777, 0.61, 2.177], [5.049, 1.676, 0.36], [4.311, 2.58, 2.872], [4.76, 5.975, 0.479], [6.078, 3.768, 0.608], [0.684, 6.675, 5.027], [6.975, 7.168, 6.013], [4.535, 0.056, 3.227], [1.572, 4.608, 7.051], [1.105, 3.328, 1.706], [7.561, 7.079, 8.482]], "H": [[4.952, 0.338, 5.823], [1.876, 2.722, 5.785], [1.746, 7.45, 8.208], [2.917, 1.568, 6.867], [8.745, 1.117, 1.669], [1.261, 3.829, 0.766], [2.608, 8.749, 7.508], [0.037, 2.641, 6.465], [2.305, 8.036, 3.375], [0.086, 3.825, 5.33], [5.481, 4.748, 2.691], [3.123, 0.787, 4.772], [2.753, 5.602, 8.702], [6.006, 4.76, 7.076], [0.635, 0.856, 5.917], [1.282, 7.258, 6.885], [3.659, 7.086, 6.937], [3.18, 2.428, 4.696], [6.432, 2.969, 7.147], [5.243, 2.328, 6.006], [4.723, 3.523, 5.233], [0.476, 6.19, 0.459]]}}, "run_times": ["melt and quenches on learned NEPs in LAMMPS, and an anneal on PET-MAD-S 1.6, 6 runs (115 to 116 atoms): 7,955 to 9,206 s each on 4 vCPUs (AMD EPYC).", "r²SCAN+rVV10 relaxation in VASP, 6 runs (115 to 116 atoms): 305 to 1,058 s each on 16 vCPUs (AMD EPYC, Intel Xeon).", "a step, with no result, 4 runs: 44 to 72 s each on 16 vCPUs (AMD EPYC, Intel Xeon).", "r²SCAN+rVV10 elastic constants in VASP, 6 runs (115 to 116 atoms): 453 to 1,225 s each on 16 vCPUs (AMD EPYC, Intel Xeon).", "HSE06 levels in VASP, 4 runs (115 to 116 atoms): 72 to 465 s each on 16 vCPUs (AMD EPYC).", "r²SCAN optical spectrum in VASP, 4 runs (115 to 116 atoms): 251 to 660 s each on 16 vCPUs (AMD EPYC, Intel Xeon)."]}